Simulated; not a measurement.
{"case": "Ge in place of Si at the interface of TiSi(111) on Si(001)", "method": "The results below are calculated by density functional theory, and not measured. Each follows the name of its functional. The learned potential PET-MAD relaxed 305 starting structures. From its lowest, r²SCAN in our DFT code (PAW, 500 eV, Gaussian smearing of 0.1 eV) relaxed 19 to 0.02 eV/Å on a shifted 3×2 k-mesh, and gave the listed sites' values on 6×4. The slab has a dipole correction. Its two ends are held, at the distance that PET-MAD's relaxation or else the clean cell gave, unless r²SCAN's stress across it was over 0.3 GPa and so reset that. HSE06, also in our DFT code, ran on the whole cell at r²SCAN's structures. Its value is its difference from r²SCAN on 3×2, added to r²SCAN's. Taking that on 2×1 instead moves the energies and shifts that are given by up to 0.01 eV. For 5 of HSE06's sites our DFT code warned that a state with a gap or unpaired electrons might lie lower, which wasn't pursued. Band edges are the bulk crystal's in the same functional, placed in the cell by the potential at its atoms. For the lower density, only each region's lowest site, and any undistorted rival of a distorted one, were relaxed again by r²SCAN in a wider cell, with spin where they had it and values on 2×3. The meshes leave a change of under about 0.03 eV between the densities unresolved. A site has spin only where a moment is given. Nothing has spin–orbit coupling.", "check_against_measurements": "This method failed its check against measurements: r²SCAN missed 14 segregation and partition energies at silicides and germanides by 0.46 eV (root mean square), against 0.28 eV for guessing zero, though nearly all of those rest on one study each and about half weren't at equilibrium. Its shifts at the lowest site missed 22 measured changes in the effective barrier, mostly at unknown densities of dopant, by 0.26 eV, against 0.29 eV for guessing no change, and had the right sign for only 11 of the 15 that were 0.1 eV or more. No measurement tested the segregation energy from the semiconductor's interior, which site is lowest, the barriers themselves, or any value in HSE06 or at the lower density.", "numerical_checks": "In 24 cases at contacts, r²SCAN single points in VASP came within 0.08 eV of our DFT code's for one segregation energy each and any shift, and a finer k-mesh moved those by up to 0.04 eV. A longer search found no lower site for that energy but for a form of Se in Si that only a dense sheet can take. A slab thinner by a fifth moved four dopants' energies at one contact by up to 0.07 eV from the semiconductor's interior and 0.13 eV from the metal's.", "limits": "This is one ordered interface at 0 K, with one dopant atom in each cell. It has no steps, dislocations, vacancies, clusters or second phases, which can dominate a real sample, and nothing tests whether so much of the dopant would dissolve.", "interface": "Calculated figures here are r²SCAN's, unless another method is named. TiSi (FeB type, space group Pnma, with a = 6.51, b = 3.63 and c = 4.99 Å before straining) is laid with its (111) face on Si(001), and its [1 0 −1] direction along the semiconductor's [1 0 0]. The semiconductor has r²SCAN's own lattice, and the contact is strained to fit it, by −0.3% along that direction and +1.3% across it, with a shear strain of 2.8%. This orientation was picked because it fits a small cell, and needn't be the one in which a real film grows. The Si ends in a plane of 6 Si, with 1 bond between those atoms. The next plane has 3 Si, and the one over it 4 Ti and 2 Si. The bonds from the semiconductor to the contact, up to 1.2 times the sum of the covalent radii, are 14 Si–Ti of 2.57 to 3.15 Å and 7 Si–Si of 2.34 to 2.54 Å. The slab has 29 Å of the semiconductor under 16 Å of the contact. The contact's far face is held on the strained crystal's sites, and is bare. Hydrogen closes every bond of the semiconductor's far face. The learned potential PET-MAD searched over where each crystal ends and how the two lie, with single atoms of Ti and Si added or removed, and r²SCAN relaxed 10 of its lowest structures. The lowest of those was taken. Short anneals with that potential then found no lower arrangement of the same atoms. The search may have missed a lower structure, and kept only abrupt ones, so any mixing or further reaction of the two crystals is left out. The structure wasn't compared with a measured one.", "definitions": "The segregation energy is that of the cell with Ge on the lowest site found at the interface, less that with it on the lowest found in one side's interior, both in place of Si. It is negative where the dopant prefers the interface, which reaches from about 3.9 Å under the boundary to 3.5 Å over it. The boundary is the height at which Si, below, meets TiSi. The energies in sites count from that lowest site at the interface. Every cell is neutral and has one dopant, so in an interior too the dopants form a sheet. Its carriers can pass to the other side, 1 to 2 nm away, so that reference isn't a bulk crystal's at a set Fermi level. The shift is the doped cell's barrier for electrons less the clean cell's, from the electrostatic potential at the deep atoms of each side, so that it includes any band bending in the first 1 to 2 nm. The barrier for holes changes by as much the other way. A barrier lies between the Fermi level and a band edge of bulk Si, and is negative where the Fermi level is in that band. Ge was also tried in place of Ti or as an interstitial, with DFT only where the potential put that near the lowest. Sites that replace different atoms are compared at the chemical potentials that the crystals Si and TiSi set.", "dopant_density_in_1e14_per_cm2": 1.12, "segregation_energy_eV": {"from the interior of Si": {"r2SCAN": -0.12, "HSE06": -0.13}, "from the interior of TiSi": {"r2SCAN": -0.45, "HSE06": -0.47}}, "electron_barrier_shift_eV": {"r2SCAN": -0.01, "HSE06": -0.02}, "lowest_site_at_the_interface": {"relaxed_in": "r2SCAN", "place": "the first atomic layer of Si", "sort": "in place of Si", "height_over_the_boundary_A": -0.1, "neighbours": "3 Si at 2.42 to 2.55 Å and 3 Ti at 2.64 to 3.08 Å", "replaces_atom": 120}, "partition_energy_eV": {"inside TiSi less inside Si": {"r2SCAN": 0.33, "HSE06": 0.35}}, "barriers_eV": {"r2SCAN": {"clean": {"for electrons": 0.38, "for holes": 0.4}, "doped": {"for electrons": 0.37, "for holes": 0.41}}, "HSE06": {"clean": {"for electrons": 0.52, "for holes": 0.63}, "doped": {"for electrons": 0.5, "for holes": 0.65}}}, "at_a_lower_density_in_r2SCAN": {"dopant_density_in_1e14_per_cm2": 0.56, "segregation_energy_eV": {"from the interior of Si": -0.12, "from the interior of TiSi": -0.45}, "electron_barrier_shift_eV": -0.01, "neighbours_at_the_interface": "3 Si at 2.42 to 2.55 Å and 3 Ti at 2.64 to 3.07 Å"}, "sites": [{"relaxed_in": "r2SCAN", "place": "the interior of Si", "sort": "in place of Si", "height_over_the_boundary_A": -14.1, "neighbours": "4 Si at 2.39 Å", "replaces_atom": 64, "counts_as_the_interface": false, "energy_eV": {"r2SCAN": 0.12, "HSE06": 0.13}}, {"relaxed_in": "r2SCAN", "place": "the seventh atomic layer of Si", "sort": "in place of Si", "height_over_the_boundary_A": -8.6, "neighbours": "4 Si at 2.39 to 2.40 Å", "replaces_atom": 76, "counts_as_the_interface": false, "energy_eV": {"r2SCAN": 0.1}}, {"relaxed_in": "r2SCAN", "place": "the third atomic layer of Si", "sort": "in place of Si", "height_over_the_boundary_A": -3.1, "neighbours": "4 Si at 2.41 to 2.43 Å", "replaces_atom": 112, "counts_as_the_interface": true, "energy_eV": {"r2SCAN": 0.07, "HSE06": 0.07}, "electron_barrier_shift_eV": {"r2SCAN": -0.01, "HSE06": -0.01}}, {"relaxed_in": "r2SCAN", "place": "the second atomic layer of Si", "sort": "in place of Si", "height_over_the_boundary_A": -1.7, "neighbours": "4 Si at 2.42 to 2.45 Å", "replaces_atom": 125, "counts_as_the_interface": true, "energy_eV": {"r2SCAN": 0.05}, "electron_barrier_shift_eV": {"r2SCAN": -0.01}}, {"relaxed_in": "r2SCAN", "place": "the second atomic layer of Si", "sort": "in place of Si", "height_over_the_boundary_A": -1.6, "neighbours": "4 Si at 2.42 to 2.58 Å and 1 Ti at 3.19 Å", "replaces_atom": 113, "counts_as_the_interface": true, "energy_eV": {"r2SCAN": 0.06}, "electron_barrier_shift_eV": {"r2SCAN": -0.01}}, {"relaxed_in": "r2SCAN", "place": "the first atomic layer of Si", "sort": "in place of Si", "height_over_the_boundary_A": -0.5, "neighbours": "3 Si at 2.41 to 2.64 Å and 2 Ti at 2.58 to 2.98 Å", "replaces_atom": 132, "counts_as_the_interface": true, "energy_eV": {"r2SCAN": 0.02, "HSE06": 0.02}, "electron_barrier_shift_eV": {"r2SCAN": -0.01, "HSE06": -0.01}}, {"relaxed_in": "r2SCAN", "place": "the first atomic layer of Si", "sort": "in place of Si", "height_over_the_boundary_A": -0.1, "neighbours": "3 Si at 2.42 to 2.55 Å and 3 Ti at 2.64 to 3.08 Å", "replaces_atom": 120, "counts_as_the_interface": true, "energy_eV": {"r2SCAN": 0.0, "HSE06": 0.0}, "electron_barrier_shift_eV": {"r2SCAN": -0.01, "HSE06": -0.02}}, {"relaxed_in": "r2SCAN", "place": "the interior of TiSi", "sort": "in place of Si", "height_over_the_boundary_A": 8.3, "neighbours": "2 Si at 2.44 to 2.46 Å and 7 Ti at 2.56 to 2.85 Å", "replaces_atom": 215, "counts_as_the_interface": false, "energy_eV": {"r2SCAN": 0.46}}, {"relaxed_in": "r2SCAN", "place": "the interior of TiSi", "sort": "in place of Si", "height_over_the_boundary_A": 10.1, "neighbours": "2 Si at 2.42 to 2.47 Å and 7 Ti at 2.53 to 2.78 Å", "replaces_atom": 192, "counts_as_the_interface": false, "energy_eV": {"r2SCAN": 0.45, "HSE06": 0.47}}], "change_in_an_electrons_potential_energy": {"about": "In r²SCAN, with the dopant on that lowest site: the median over the other atoms in slices of 4 Å, against the deep atoms of Si.", "height_over_the_boundary_A": [-29, -26, -22, -18, -14, -10, -6, -2, 2, 6, 10, 14, 16], "eV": [0.0, 0.0, 0.0, 0.0, 0.0, 0.0, 0.0, 0.0, 0.01, 0.01, 0.01, 0.02, 0.02]}, "structures": {"about": "Cartesian positions in Å, both relaxed in r²SCAN. The doped one has the lowest site at the interface, and began from PET-MAD's relaxed structure. Atoms count from 1.", "cell": [[-7.6993, 0.0, 0.0], [-3.8496, -11.5489, 0.0], [0.0, 0.0, 59.9851]], "boundary_z": 36.85, "held_atoms": [1, 2, 9, 10, 17, 18, 25, 26, 33, 34, 41, 42, 49, 50, 51, 52, 53, 54, 55, 56, 57, 58, 59, 60, 201, 202, 203, 204, 205, 206, 208, 209, 235, 236, 237, 238, 239, 240, 242, 243], "clean": ["Si -3.858 -9.931 7.873", "Si -5.783 -1.884 9.159", "Si -9.633 -11.512 10.518", "Si -3.859 -3.852 11.878", "Si -3.859 -1.927 13.238", "Si -1.934 -5.774 14.599", "Si -1.934 -3.849 15.960", "Si -7.708 -7.699 17.322", "Si -3.858 -6.081 7.873", "Si -9.633 -9.583 9.159", "Si -9.633 -7.663 10.518", "Si -3.859 -0.001 11.878", "Si -7.708 -9.625 13.238", "Si -1.934 -1.924 14.599", "Si -5.784 -11.548 15.958", "Si -7.708 -3.849 17.321", "Si -7.708 -9.932 7.874", "Si -1.934 -1.884 9.160", "Si -5.783 -11.512 10.518", "Si -7.708 -3.851 11.878", "Si -7.708 -1.927 13.238", "Si -5.784 -5.774 14.599", "Si -5.784 -3.849 15.959", "Si -3.859 -7.699 17.322", "Si -7.708 -6.081 7.873", "Si -5.783 -9.584 9.159", "Si -5.783 -7.663 10.518", "Si -0.009 -0.001 11.878", "Si -3.859 -9.625 13.238", "Si -5.783 -1.924 14.598", "Si -9.633 -11.548 15.958", "Si -3.859 -3.849 17.321", "Si -7.708 -2.232 7.874", "Si -5.783 -5.734 9.159", "Si -5.783 -3.814 10.518", "Si -3.859 -7.701 11.877", "Si -3.859 -5.776 13.238", "Si -9.633 -9.622 14.599", "Si -9.633 -7.698 15.961", "Si -7.709 -11.548 17.319", "Si -3.858 -2.232 7.874", "Si -1.933 -5.734 9.159", "Si -1.934 -3.813 10.518", "Si -7.708 -7.701 11.877", "Si -7.708 -5.776 13.238", "Si -5.784 -9.622 14.599", "Si -5.784 -7.698 15.960", "Si -3.859 -11.548 17.318", "H -3.858 -11.405 7.670", "H -3.859 -9.365 6.500", "H -3.858 -5.515 6.500", "H -3.858 -7.554 7.671", "H -7.708 -9.365 6.501", "H -7.708 -11.405 7.671", "H -7.708 -7.554 7.670", "H -7.708 -5.514 6.500", "H -7.708 -3.705 7.672", "H -7.708 -1.666 6.501", "H -3.858 -1.666 6.501", "H -3.858 -3.705 7.672", "Si -7.708 -5.774 18.683", "Si -5.784 -9.627 20.043", "Si -5.783 -7.702 21.402", "Si -0.009 -0.003 22.768", "Si -3.858 -9.627 24.128", "Si -5.785 -1.927 25.503", "Si -5.781 -0.001 26.867", "Si -3.852 -3.879 28.206", "Si -7.708 -1.923 18.679", "Si -5.783 -5.774 20.045", "Si -5.784 -3.845 21.402", "Si -3.859 -7.702 22.764", "Si -3.860 -5.769 24.112", "Si -9.632 -9.630 25.491", "Si -9.638 -7.693 26.830", "Si -7.702 -11.546 28.231", "Si -3.859 -5.773 18.683", "Si -9.634 -9.626 20.043", "Si -9.633 -7.701 21.402", "Si -3.860 -0.003 22.767", "Si -7.709 -9.627 24.127", "Si -1.935 -1.923 25.498", "Si -5.781 -11.544 26.862", "Si -7.721 -3.861 28.213", "Si -3.859 -1.923 18.679", "Si -1.934 -5.773 20.044", "Si -1.934 -3.844 21.401", "Si -7.708 -7.703 22.762", "Si -7.708 -5.773 24.112", "Si -5.784 -9.626 25.488", "Si -5.784 -7.685 26.825", "Si -3.857 -11.543 28.232", "Si -7.709 -9.625 18.682", "Si -1.934 -1.922 20.039", "Si -1.934 -0.002 21.406", "Si -7.709 -3.843 22.763", "Si -7.708 -1.925 24.136", "Si -5.784 -5.766 25.470", "Si -5.787 -3.861 26.856", "Si -3.865 -7.692 28.187", "Si -3.859 -9.625 18.681", "Si -5.784 -1.923 20.040", "Si -5.785 -0.001 21.405", "Si -3.859 -3.842 22.761", "Si -3.861 -1.923 24.135", "Si -1.934 -5.775 25.467", "Si -1.935 -3.863 26.839", "Si -7.708 -7.675 28.177", "Si -3.834 -1.960 29.558", "Si -1.946 -5.809 30.969", "Si -1.917 -3.900 32.336", "Si -7.688 -7.703 33.789", "Si -7.536 -5.810 35.227", "Si -4.627 -9.305 37.504", "Si -7.704 -9.576 29.544", "Si -1.930 -1.958 30.955", "Si -5.820 -11.521 32.233", "Si -7.665 -3.937 33.686", "Si -7.725 -1.875 34.763", "Si -5.546 -5.709 36.749", "Si -7.713 -1.939 29.573", "Si -5.799 -5.791 30.933", "Si -5.770 -3.879 32.291", "Si -3.909 -7.658 33.743", "Si -3.757 -5.735 35.166", "Si -9.731 -9.607 36.410", "Si -3.865 -9.591 29.568", "Si -5.763 -1.968 30.894", "Si -9.607 -11.525 32.125", "Si -3.862 -3.886 33.678", "Si -3.902 -1.893 34.922", "Si -1.785 -5.181 36.422", "Si -3.862 -5.800 29.585", "Si -9.621 -9.547 30.902", "Si -9.637 -7.700 32.403", "Si -7.779 -11.535 33.571", "Si -7.758 -9.695 35.081", "Si -1.911 -1.661 36.153", "Si -7.728 -5.784 29.582", "Si -5.798 -9.578 30.922", "Si -5.808 -7.680 32.344", "Si -11.512 -11.526 33.430", "Si -3.900 -9.708 34.920", "Si -5.879 -1.820 36.225", "Si -10.914 -11.506 37.156", "Ti -4.500 -7.218 38.788", "Ti -10.299 -9.972 39.094", "Ti -1.637 -0.213 38.438", "Ti -7.243 -9.142 38.001", "Si -5.168 -9.632 39.776", "Si -9.566 -7.716 37.968", "Si -8.085 -11.374 38.860", "Ti -6.217 -5.627 41.394", "Ti -4.461 -8.285 41.789", "Ti -7.342 -10.124 41.067", "Ti -9.154 -7.418 40.612", "Si -3.677 -6.067 40.881", "Si -6.653 -7.752 40.055", "Si -9.891 -9.631 41.631", "Ti -6.252 -1.584 38.875", "Ti -4.589 -4.208 39.148", "Ti -7.573 -6.041 38.372", "Ti -1.547 -3.304 38.162", "Si -7.106 -3.908 39.760", "Si -3.768 -2.017 38.203", "Si -6.699 -3.687 37.422", "Si -2.442 -5.573 38.844", "Ti -4.274 -11.388 41.417", "Ti -6.360 -2.520 41.804", "Ti -1.608 -4.359 41.050", "Ti -3.332 -1.653 40.736", "Si -5.553 -0.270 40.892", "Si -0.796 -1.966 40.119", "Si -4.127 -3.877 41.646", "Si -5.817 -10.706 36.060", "Si -7.009 -7.982 42.409", "Ti -8.041 -3.951 44.092", "Ti -6.277 -6.632 44.466", "Ti -9.178 -8.443 43.778", "Ti -3.259 -5.760 43.397", "Si -8.807 -6.306 45.092", "Si -5.502 -4.405 43.543", "Si -8.435 -6.089 42.733", "Si -4.030 -7.981 44.320", "Ti -2.165 -2.271 46.767", "Ti -8.088 -4.965 47.145", "Ti -3.293 -6.780 46.456", "Ti -5.072 -4.099 46.066", "Si -2.927 -4.641 47.770", "Si -7.316 -2.735 46.230", "Si -2.535 -4.412 45.436", "Si -5.842 -6.319 47.005", "Ti -3.985 -0.604 49.421", "Ti -2.210 -3.310 49.804", "Ti -5.107 -5.107 49.157", "Ti -6.876 -2.434 48.763", "Si -4.719 -2.963 50.497", "Si -1.430 -1.076 48.913", "Si -4.356 -2.752 48.125", "Si -7.660 -4.658 49.681", "Ti -9.635 -10.484 52.133", "Ti -4.007 -1.614 52.528", "Ti -6.910 -3.435 51.829", "Ti -0.989 -0.756 51.433", "Si -6.541 -1.296 53.156", "Si -7.087 -10.945 51.591", "Si -6.147 -1.068 50.814", "Si -1.759 -2.974 52.371", "Si -4.125 -10.956 53.485", "Si -1.207 -2.220 42.437", "Ti -6.129 -9.712 44.083", "Ti -0.489 -0.851 44.480", "Ti -3.399 -2.672 43.774", "Ti -9.024 -11.529 43.401", "Si -3.029 -0.530 45.101", "Si -3.569 -10.170 43.543", "Si -2.627 -0.305 42.766", "Si -5.946 -2.209 44.328", "Ti -7.948 -8.043 46.763", "Ti -6.158 -10.738 47.150", "Ti -5.216 -1.004 46.460", "Ti -10.848 -9.870 46.065", "Si -8.703 -10.412 47.772", "Si -5.394 -8.511 46.228", "Si -8.310 -10.184 45.439", "Si -7.762 -0.543 47.011", "Ti -9.760 -6.379 49.422", "Ti -7.983 -9.082 49.804", "Ti -10.882 -10.882 49.160", "Ti -4.953 -8.207 48.763", "Si -10.494 -8.737 50.497", "Si -7.205 -6.851 48.911", "Si -10.134 -8.525 48.124", "Si -5.734 -10.431 49.683", "Ti -3.860 -4.710 52.133", "Ti -9.781 -7.388 52.528", "Ti -4.986 -9.209 51.829", "Ti -6.764 -6.531 51.433", "Si -4.616 -7.071 53.156", "Si -9.012 -5.170 51.591", "Si -4.222 -6.841 50.812", "Si -7.533 -8.748 52.371", "Si -6.050 -5.181 53.485"], "doped": ["Si -3.858 -9.931 7.821", "Si -5.783 -1.884 9.108", "Si -9.633 -11.512 10.468", "Si -3.858 -3.851 11.828", "Si -3.858 -1.926 13.189", "Si -1.933 -5.773 14.551", "Si -1.933 -3.848 15.912", "Si -7.707 -7.698 17.276", "Si -3.858 -6.081 7.822", "Si -9.633 -9.583 9.107", "Si -9.632 -7.662 10.467", "Si -3.858 -0.001 11.828", "Si -7.708 -9.625 13.189", "Si -1.933 -1.923 14.551", "Si -5.783 -11.547 15.911", "Si -7.707 -3.848 17.275", "Si -7.708 -9.932 7.822", "Si -1.934 -1.884 9.108", "Si -5.783 -11.512 10.467", "Si -7.707 -3.851 11.828", "Si -7.707 -1.926 13.189", "Si -5.783 -5.773 14.551", "Si -5.782 -3.848 15.912", "Si -3.858 -7.698 17.276", "Si -7.708 -6.081 7.821", "Si -5.783 -9.583 9.107", "Si -5.783 -7.663 10.467", "Si -0.008 -0.001 11.828", "Si -3.858 -9.625 13.189", "Si -5.782 -1.923 14.551", "Si -9.632 -11.547 15.911", "Si -3.858 -3.848 17.275", "Si -7.708 -2.232 7.822", "Si -5.783 -5.734 9.107", "Si -5.783 -3.814 10.467", "Si -3.858 -7.700 11.828", "Si -3.858 -5.776 13.189", "Si -9.632 -9.622 14.551", "Si -9.632 -7.698 15.914", "Si -7.707 -11.547 17.273", "Si -3.858 -2.232 7.822", "Si -1.933 -5.733 9.107", "Si -1.933 -3.813 10.468", "Si -7.708 -7.700 11.828", "Si -7.708 -5.776 13.189", "Si -5.783 -9.622 14.551", "Si -5.783 -7.697 15.914", "Si -3.857 -11.547 17.272", "H -3.858 -11.404 7.618", "H -3.859 -9.365 6.448", "H -3.858 -5.515 6.448", "H -3.858 -7.554 7.619", "H -7.708 -9.365 6.449", "H -7.708 -11.405 7.619", "H -7.708 -7.554 7.618", "H -7.708 -5.514 6.448", "H -7.708 -3.705 7.620", "H -7.708 -1.666 6.449", "H -3.858 -1.666 6.449", "H -3.858 -3.705 7.620", "Si -7.707 -5.773 18.637", "Si -5.782 -9.626 19.999", "Si -5.782 -7.701 21.358", "Si -0.008 -0.002 22.726", "Si -3.857 -9.625 24.086", "Si -5.783 -1.926 25.462", "Si -5.779 0.001 26.826", "Si -3.851 -3.877 28.168", "Si -7.707 -1.922 18.634", "Si -5.782 -5.772 20.000", "Si -5.783 -3.844 21.359", "Si -3.857 -7.700 22.721", "Si -3.858 -5.768 24.072", "Si -9.631 -9.628 25.450", "Si -9.636 -7.692 26.793", "Si -7.700 -11.545 28.189", "Si -3.858 -5.772 18.637", "Si -9.632 -9.624 19.999", "Si -9.632 -7.699 21.359", "Si -3.859 -0.001 22.725", "Si -7.707 -9.626 24.085", "Si -1.934 -1.923 25.456", "Si -5.779 -11.543 26.820", "Si -7.720 -3.859 28.175", "Si -3.858 -1.922 18.634", "Si -1.933 -5.772 20.000", "Si -1.932 -3.843 21.358", "Si -7.706 -7.702 22.720", "Si -7.707 -5.772 24.072", "Si -5.782 -9.624 25.447", "Si -5.782 -7.685 26.787", "Si -3.856 -11.542 28.191", "Si -7.707 -9.624 18.637", "Si -1.933 -1.921 19.995", "Si -1.933 -0.001 21.363", "Si -7.708 -3.843 22.721", "Si -7.707 -1.924 24.094", "Si -5.783 -5.765 25.431", "Si -5.786 -3.859 26.817", "Si -3.864 -7.692 28.150", "Si -3.858 -9.624 18.636", "Si -5.783 -1.922 19.996", "Si -5.783 0.000 21.361", "Si -3.857 -3.841 22.719", "Si -3.860 -1.923 24.093", "Si -1.933 -5.774 25.428", "Si -1.934 -3.862 26.800", "Si -7.706 -7.675 28.140", "Si -3.834 -1.955 29.519", "Si -1.945 -5.807 30.932", "Si -1.916 -3.891 32.292", "Si -7.695 -7.714 33.746", "Si -7.583 -5.806 35.158", "Si -4.622 -9.311 37.497", "Si -7.702 -9.578 29.507", "Si -1.930 -1.950 30.916", "Si -5.818 -11.520 32.207", "Si -7.665 -3.924 33.642", "Si -7.724 -1.872 34.743", "Ge -5.551 -5.792 36.697", "Si -7.712 -1.936 29.535", "Si -5.798 -5.790 30.898", "Si -5.766 -3.875 32.254", "Si -3.903 -7.664 33.706", "Si -3.725 -5.732 35.108", "Si -9.732 -9.611 36.394", "Si -3.866 -9.593 29.530", "Si -5.762 -1.963 30.858", "Si -9.607 -11.525 32.096", "Si -3.857 -3.875 33.639", "Si -3.900 -1.893 34.902", "Si -1.789 -5.192 36.414", "Si -3.861 -5.799 29.548", "Si -9.621 -9.554 30.861", "Si -9.639 -7.706 32.357", "Si -7.780 -11.536 33.547", "Si -7.760 -9.697 35.059", "Si -1.909 -1.659 36.137", "Si -7.727 -5.782 29.544", "Si -5.797 -9.580 30.890", "Si -5.807 -7.680 32.310", "Si -11.509 -11.524 33.407", "Si -3.898 -9.707 34.901", "Si -5.878 -1.837 36.211", "Si -10.910 -11.511 37.139", "Ti -4.484 -7.233 38.798", "Ti -10.295 -9.971 39.082", "Ti -1.636 -0.214 38.425", "Ti -7.241 -9.139 37.996", "Si -5.165 -9.637 39.770", "Si -9.566 -7.710 37.955", "Si -8.083 -11.371 38.854", "Ti -6.215 -5.626 41.389", "Ti -4.460 -8.285 41.784", "Ti -7.341 -10.123 41.063", "Ti -9.152 -7.415 40.606", "Si -3.674 -6.064 40.881", "Si -6.648 -7.753 40.053", "Si -9.890 -9.630 41.624", "Ti -6.255 -1.580 38.866", "Ti -4.586 -4.199 39.152", "Ti -7.571 -6.037 38.385", "Ti -1.550 -3.305 38.154", "Si -7.103 -3.903 39.757", "Si -3.767 -2.013 38.197", "Si -6.724 -3.679 37.418", "Si -2.442 -5.572 38.846", "Ti -4.274 -11.387 41.414", "Ti -6.359 -2.518 41.801", "Ti -1.606 -4.356 41.049", "Ti -3.333 -1.651 40.733", "Si -5.553 -0.268 40.885", "Si -0.798 -1.964 40.113", "Si -4.126 -3.874 41.646", "Si -5.815 -10.701 36.044", "Si -7.007 -7.981 42.406", "Ti -8.041 -3.949 44.089", "Ti -6.276 -6.631 44.464", "Ti -9.177 -8.442 43.774", "Ti -3.258 -5.759 43.396", "Si -8.806 -6.305 45.089", "Si -5.502 -4.403 43.541", "Si -8.433 -6.088 42.730", "Si -4.029 -7.981 44.317", "Ti -2.165 -2.270 46.765", "Ti -8.087 -4.965 47.143", "Ti -3.292 -6.779 46.455", "Ti -5.072 -4.098 46.064", "Si -2.927 -4.640 47.769", "Si -7.315 -2.735 46.228", "Si -2.534 -4.411 45.435", "Si -5.841 -6.318 47.004", "Ti -3.985 -0.604 49.420", "Ti -2.210 -3.309 49.804", "Ti -5.107 -5.107 49.156", "Ti -6.876 -2.434 48.762", "Si -4.719 -2.963 50.496", "Si -1.430 -1.076 48.912", "Si -4.355 -2.752 48.124", "Si -7.659 -4.658 49.681", "Ti -9.635 -10.484 52.133", "Ti -4.007 -1.614 52.528", "Ti -6.910 -3.435 51.829", "Ti -0.989 -0.756 51.433", "Si -6.541 -1.296 53.156", "Si -7.087 -10.945 51.591", "Si -6.147 -1.068 50.813", "Si -1.759 -2.974 52.371", "Si -4.125 -10.956 53.485", "Si -1.206 -2.217 42.433", "Ti -6.127 -9.711 44.081", "Ti -0.487 -0.850 44.477", "Ti -3.397 -2.670 43.772", "Ti -9.023 -11.527 43.396", "Si -3.028 -0.528 45.099", "Si -3.568 -10.169 43.539", "Si -2.626 -0.303 42.763", "Si -5.945 -2.208 44.326", "Ti -7.947 -8.043 46.761", "Ti -6.157 -10.737 47.148", "Ti -5.215 -1.003 46.459", "Ti -10.847 -9.869 46.061", "Si -8.703 -10.411 47.771", "Si -5.393 -8.510 46.226", "Si -8.309 -10.183 45.436", "Si -7.762 -0.542 47.009", "Ti -9.759 -6.379 49.421", "Ti -7.983 -9.082 49.803", "Ti -10.882 -10.882 49.159", "Ti -4.952 -8.207 48.761", "Si -10.494 -8.737 50.496", "Si -7.204 -6.851 48.910", "Si -10.134 -8.525 48.123", "Si -5.734 -10.431 49.682", "Ti -3.860 -4.710 52.133", "Ti -9.781 -7.388 52.528", "Ti -4.986 -9.209 51.829", "Ti -6.764 -6.531 51.433", "Si -4.616 -7.071 53.156", "Si -9.012 -5.170 51.591", "Si -4.222 -6.841 50.812", "Si -7.533 -8.748 52.371", "Si -6.050 -5.181 53.485"]}, "run_times": ["r²SCAN relaxation in our DFT code, 20 runs (243 to 244 atoms): 329 to 948 s each on 16 vCPUs (AMD EPYC, Intel Xeon).", "search of the dopant's sites with the learned potential PET-MAD (243 atoms): 1,029 s on 16 vCPUs (Intel Xeon).", "r²SCAN single point in our DFT code, 16 runs (2 to 243 atoms): 3 to 620 s each on 16 vCPUs (AMD EPYC).", "r²SCAN single point in our DFT code, 15 runs (243 to 486 atoms): 267 to 738 s each on 32 vCPUs (AMD EPYC).", "run in our DFT code that needed a larger machine (243 atoms): 581 s on 16 vCPUs (AMD EPYC).", "HSE06 single point in our DFT code, 6 runs (243 atoms): 233 to 496 s each on 60 vCPUs (AMD EPYC, Intel Xeon).", "HSE06 single point in our DFT code, 6 runs (243 atoms): 135 to 210 s each on 32 vCPUs (AMD EPYC).", "r²SCAN relaxation in our DFT code, 4 runs (486 atoms): 587 to 716 s each on 32 vCPUs (AMD EPYC).", "r²SCAN band edges of a bulk crystal in our DFT code, 2 runs (2 atoms): 5 s each on 16 vCPUs (AMD EPYC).", "HSE06 band edges of a bulk crystal in our DFT code (2 atoms): 7 s on 16 vCPUs (AMD EPYC)."]}